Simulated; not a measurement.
{"formula": "RbCoZrS3", "space_group": "P2_1/m", "property": "altermagnetism and spin splitting", "method": {"name": "r²SCAN", "program": "dft", "known_error": "Its classing of a given order agreed with a second analysis for all 137 antiferromagnets in our tests, so it is as sure as the calculated order and structure."}, "notes": ["These values belong to the calculated collinear order, which may well not be the real one, and another order would have others.", "In the calculated order, spins are opposed in all of the Co–Co pairs at 2.68 Å and in none at 3.72 Å. The real crystal's pattern can be another.", "The remaining notes are on the crystal's structure and ground state.", "r²SCAN's large moments can open a gap in a chalcogenide or pnictide of Fe, Co or Ni that is really a metal, as FeSe is, though a real gap may also be over twice as wide.", "r²SCAN can choose the wrong magnetic order, or give one to a crystal that really has none."], "values": {"is_altermagnet": false, "largest_spin_moment_within_a_sphere_μB": 1.75}, "structure": {"cell": {"a": 8.825, "b": 3.722, "c": 9.377, "beta": 113.52}, "sites": [["Rb", "2e", 0.2262, 0.25, 0.2491], ["Co", "2e", 0.0806, 0.25, 0.6063], ["Zr", "2e", 0.6871, 0.25, 0.1627], ["S", "2e", 0.1231, 0.25, 0.8623], ["S", "2e", 0.5268, 0.25, 0.8542], ["S", "2e", 0.7954, 0.25, 0.4562]], "relaxed_in": "r²SCAN", "starting_structure": "a calculated one from the Alexandria database"}, "ground_state": {"method": "r²SCAN", "program": "dft", "energy_above_hull_meV_per_atom": 0, "magnetic_order": "antiferromagnetic"}, "notes_on_the_results": {"notes": ["It isn't an altermagnet, since an inversion takes one spin's atoms to the other's, which makes the two spins' bands the same at every k-point. None of the orders that were searched is one.", "The remaining notes are on the crystal's structure and ground state.", "Against the structure on which the magnetic orders were first compared, the lowest one's relaxation shifts atoms by up to 0.10 Å."]}}